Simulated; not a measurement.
{"formula": "Hf3Ti2Rh3", "space_group": "Immm", "property": "electric field gradients and quadrupole couplings", "method": {"name": "r²SCAN", "program": "dft", "known_error": "In our tests on 74 crystals, none a known magnet or with a U, 83 quadrupole couplings lay typically 10% from the measured ones, but small ones can be far off, and in four salts with nearly degenerate d orbitals Fe's Mössbauer splittings were mostly 1.6 to 3 times too large."}, "notes": ["The gradients are for atoms at rest. Vzz is the tensor's principal value of largest size. A coupling is the size of eQVzz/h, for the isotope's tabulated quadrupole moment Q (Stone, IAEA, INDC(NDS)-0833, 2021). A site's number counts its element's sites in the structure's order.", "Spin–orbit coupling is left out, which can move the gradients at and beside Hf. In our tests it moved some heavy elements' by next to nothing, and Bi's in Bi₂Se₃ by over half.", "The gradients are those of the magnetic state, whose order, uneven filling of the orbitals or slight distortion can give a site a gradient or an asymmetry that the structure's symmetry forbids. Where it makes a site's atoms differ, the largest is given. An NQR line leaves out the hyperfine field of that order, which would split it.", "The remaining notes are on the crystal's structure and ground state.", "r²SCAN can give a metal moments that are too large, or that the real one lacks, and can choose the wrong order."], "caution": "Some of these results are doubtful; see the notes after them.", "values": {"sites": {"Hf1": {"Vzz_1e21_V_per_m2": -6.1, "asymmetry": 0.44, "isotope": "177Hf", "quadrupole_coupling_size_MHz": 497, "highest_NQR_line_MHz": 104}, "Hf2": {"Vzz_1e21_V_per_m2": -0.96, "asymmetry": 0.83, "isotope": "177Hf", "quadrupole_coupling_size_MHz": 78.2, "highest_NQR_line_MHz": 15.5}, "Ti": {"Vzz_1e21_V_per_m2": -2.16, "asymmetry": 0.16, "Vzz_axis": "at 54° to its shortest bond (to Ti)", "isotope": "49Ti", "quadrupole_coupling_size_MHz": 12.9, "highest_NQR_line_MHz": 2.76}, "Rh1": {"Vzz_1e21_V_per_m2": 2.19, "asymmetry": 0.84}, "Rh2": {"Vzz_1e21_V_per_m2": 3.24, "asymmetry": 0.86}}}, "structure": {"cell": {"a": 3.362, "b": 4.41, "c": 18.516}, "sites": [["Hf", "2a", 0, 0, 0], ["Hf", "4j", 0.5, 0, 0.3754], ["Ti", "4i", 0, 0, 0.2437], ["Rh", "2c", 0.5, 0.5, 0], ["Rh", "4j", 0.5, 0, 0.1209]], "relaxed_in": "r²SCAN", "starting_structure": "a calculated one from the Alexandria database"}, "ground_state": {"method": "r²SCAN", "program": "dft", "energy_above_hull_meV_per_atom": 28, "magnetic_order": "antiferromagnetic"}, "notes_on_the_results": {"notes": ["At Hf1, Hf2, Rh1 and Rh2, a coarser mesh of k-points may change the gradient by up to a quarter, or by 0.04 × 10²¹ V/m² where it is small.", "Where the asymmetry is near 1, Vzz's sign and axis say little.", "The remaining notes are on the crystal's structure and ground state.", "Another structure of this formula, one built by analogy with a form of Hf₃Ti₂Ga₃, in space group P6_3/mcm, lies 26 meV per atom below the crystal.", "In its magnetic order, a distortion shifts atoms by up to 0.03 Å, which is averaged out in the structure that is given."]}, "run_times": {"this_property": ["r²SCAN single point with electric field gradients, 2 runs (16 atoms, spin-polarised): 1.9 min (360 k-points) and 4.7 min (750 k-points) on 16 vCPUs (Intel Xeon)."]}}